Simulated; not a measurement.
{"material": "I4/mmm In(101) on Pnma PtSi(011)", "family": "joints between two conductors", "design": {"substrate": "PtSi", "film": "In", "fit": 1}, "method": "One abrupt interface between two stoichiometric slabs in vacuum, at 0 K, with the film strained to the substrate. Indices are on the axes of each space group's standard setting. Each crystal was relaxed beforehand in r²SCAN+rVV10 in VASP. The learned potential PET-MAD ranked its faces and endings, and with D3 chose the arrangement, and but for magnetic metals and some other magnets set the film's thinning and inner displacements and each slab's far face, which DFT holds as they are. r²SCAN+rVV10 in our DFT code (PAW, 480 eV, dipole correction) relaxed up to 6 Å on each side of the interface, and the same atoms of each slab alone, for up to three pairs of endings. The values are those of the pair with the highest work of separation less the cost of its two cuts, which is the potential's less what the bare slabs gain in DFT.", "check_against_measurements": {"summary": "The works were compared with published values for 30 pairs. The 6 pairs of solid elements, whose values rest on estimated surface energies, were 0.27 J/m² off (root mean square), but the 24 of a metal on a carbide, nitride or boride, mostly measured as liquid drops and then raised by 28% (the median by which the solid metals' calculated surface energies exceed their liquids' measured surface tensions), were 1.3 J/m² too high on average, and their differences hardly beat predicting none (1.15 against 1.26 J/m²). The work functions of 41 faces, nearly all of elements, were 0.31 eV off, and 0.11 eV too low on average. Works between other compounds, and the distance, are unchecked. About a fifth of the library was added after this comparison: most of its magnets, ordered alloys and semimetals, every crystal of over 24 atoms, and those with Pr, Nd or a noble gas.", "properties": {"work of separation": {"bar": "missed, with an error in a change of 1.18 J/m², against a bar of 0.45 and 1.44 for predicting no change", "least_change_taken_as_resolved": "1.45 J/m²"}, "contact potential": {"bar": "missed, with an error in a change of 0.41 eV, against a bar of 0.30 and 0.82 for predicting no change", "least_change_taken_as_resolved": "0.45 eV"}}}, "warnings": ["Nothing tests how far the two crystals would react in time, or whether this interface could be grown. Other faces, endings or oxygen contents can give very different values."], "caution": "Some of these results are doubtful; see the notes after them.", "substrate": {"formula": "PtSi", "space_group": "Pnma", "face": "(011)", "cells_in_the_ending": 1, "outer_planes_before_relaxing": "Si₂, Pt₂ at 0.9 Å, Pt₂ at 1.2 Å, Si₂ at 2.1 Å", "on_the_relaxed_bare_face": "each element's outermost atom lies at a depth of 0.0 Å for Si and 1.0 Å for Pt", "bare_work_function_eV": 5.01}, "film": {"formula": "In", "space_group": "I4/mmm", "face": "(101)", "cells_in_the_ending": 1, "outer_planes_before_relaxing": "In, In at 2.7 Å", "note": "The lattice lengths are the unstrained crystal's, and the bare levels the strained film's.", "bare_work_function_eV": 3.97}, "fit": "4 cells of In(101) on 1 of PtSi(011), with [1-3-1] along [100], in 38.9 Å² and 52 atoms; the film is strained by +4.5% and −2.2% in the plane and −1.5% along its normal", "values": {"work_of_separation_J_per_m2": 1.57, "shortest_distance_across_A": 2.64, "contact_potential_eV": -1.05}, "standard_errors": {}, "definitions": {"work_of_separation_J_per_m2": "The energy to part the interface into two relaxed slabs, with the film still strained.", "shortest_distance_across_A": "The shortest distance between an atom of the substrate and one of the film.", "contact_potential_eV": "The film's work function less the substrate's, on the bare faces that join."}, "search": ["the learned potential PET-MAD, with D3's dispersion, relaxed 32 placings, and has a work of separation of 1.63 J/m² for this one", "PtSi ends, before relaxing and in one cell of its face, in Si₂, Pt₂ at 0.9 Å, Pt₂ at 1.2 Å, Si₂ at 2.1 Å"], "other_endings": [], "bonding": "shortest distance across 2.64 Å (In–Si, the film's atom first); contacts within 1.17 times their covalent radii and 0.7 Å of both atoms' shortest: In–Si 5.1 per nm² at 2.64–2.68 Å, In–Pt 7.7 per nm² at 2.82–3.20 Å", "structure": {"cell_A": [[5.611, 0.0, 0.0], [0.0, 6.942, 0.0], [0.0, 0.0, 38.4]], "symbols": "Si Si Pt Pt Pt Pt Si Si Si Si Pt Pt Pt Pt Si Si Si Si Pt Pt Pt Pt Si Si Si Si Pt Pt Pt Pt Si Si In In In In In In In In In In In In In In In In In In In In", "substrate_atoms": 32, "positions_from_the_learned_potential_A": [[4.64, 3.05, 7.32], [3.78, 6.52, 7.33], [2.8, 1.65, 8.13], [5.61, 5.12, 8.14], [2.85, 4.51, 8.37], [5.57, 1.03, 8.37], [1.01, 3.09, 9.1], [1.79, 6.56, 9.1], [4.58, 4.79, 10.25], [3.84, 1.32, 10.25], [2.81, 3.37, 11.12], [5.61, 6.84, 11.12], [2.78, 6.26, 11.38], [0.02, 2.78, 11.38], [0.99, 4.84, 12.26], [1.81, 1.37, 12.26], [4.61, 6.57, 13.32], [3.82, 3.1, 13.32], [2.83, 5.17, 14.17], [5.6, 1.7, 14.17], [2.81, 1.11, 14.43], [0.01, 4.57, 14.45], [1.03, 6.64, 15.3], [1.79, 3.16, 15.29], [4.62, 1.41, 16.43], [3.82, 4.88, 16.44], [2.77, 0.0, 17.17], [0.04, 3.49, 17.26], [2.83, 2.84, 17.41], [5.6, 6.33, 17.45], [1.02, 1.45, 18.32], [1.84, 4.94, 18.27], [0.89, 6.62, 31.08], [1.79, 1.43, 28.39], [2.71, 6.66, 25.8], [0.58, 6.74, 22.95], [4.68, 6.58, 20.06], [0.89, 3.15, 31.08], [1.79, 4.9, 28.39], [2.71, 3.19, 25.8], [0.56, 3.13, 22.92], [4.71, 3.22, 19.92], [3.7, 1.42, 31.08], [4.6, 3.16, 28.39], [5.52, 1.45, 25.8], [3.52, 1.47, 23.34], [2.23, 1.47, 20.68], [3.7, 4.89, 31.08], [4.6, 6.63, 28.39], [5.52, 4.92, 25.8], [3.62, 4.94, 23.35], [2.05, 4.92, 20.88]], "relaxed_positions_A": [[4.64, 3.05, 7.32], [3.78, 6.52, 7.33], [2.8, 1.65, 8.13], [5.61, 5.12, 8.14], [2.85, 4.51, 8.37], [5.57, 1.03, 8.37], [1.01, 3.09, 9.1], [1.79, 6.56, 9.1], [4.58, 4.79, 10.25], [3.84, 1.32, 10.25], [2.81, 3.37, 11.12], [5.61, 6.84, 11.12], [2.78, 6.26, 11.38], [0.02, 2.78, 11.38], [0.99, 4.84, 12.26], [1.81, 1.37, 12.26], [4.61, 6.6, 13.32], [3.81, 3.14, 13.32], [2.84, 5.19, 14.17], [5.58, 1.72, 14.17], [2.79, 1.14, 14.43], [0.03, 4.61, 14.46], [1.04, 6.67, 15.32], [1.78, 3.19, 15.29], [4.62, 1.45, 16.46], [3.83, 4.92, 16.46], [2.78, 0.03, 17.16], [0.03, 3.52, 17.24], [2.8, 2.88, 17.42], [5.62, 6.39, 17.5], [1.01, 1.49, 18.38], [1.84, 4.98, 18.29], [0.6, 6.59, 31.3], [1.5, 1.39, 28.61], [2.42, 6.63, 26.02], [0.69, 6.76, 23.11], [4.61, 6.54, 20.12], [0.6, 3.12, 31.3], [1.5, 4.87, 28.61], [2.42, 3.16, 26.02], [0.71, 3.14, 23.19], [4.73, 3.3, 19.94], [3.41, 1.39, 31.3], [4.31, 3.13, 28.61], [5.23, 1.42, 26.02], [3.55, 1.44, 23.46], [2.33, 1.58, 20.71], [3.41, 4.86, 31.3], [4.31, 6.6, 28.61], [5.23, 4.89, 26.02], [3.62, 4.93, 23.42], [1.95, 4.91, 20.93]], "largest_force_eV_per_A": 0.026}, "notes_on_the_results": {"warnings": ["The calculated cell of In differs in shape from its measured one by over 5%, so the fit and the strains may not be the real crystal's."]}, "run_times": ["structure search with the learned potential PET-MAD and D3 (52 atoms): 132 s on 16 vCPUs (AMD EPYC).", "r²SCAN+rVV10 relaxation of a slab in our DFT code, 3 runs (20 to 52 atoms): 30 to 75 s each on 16 vCPUs (AMD EPYC, Intel Xeon).", "r²SCAN+rVV10 single point of a slab in our DFT code, 3 runs (20 to 52 atoms): 15 to 82 s each on 16 vCPUs (AMD EPYC, Intel Xeon)."]}